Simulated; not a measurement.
{"material": "amorphous SiO₂/largely crystalline HfO₂ with an oxide layer of 75% Pm and 25% Sn", "family": "dipole layers between amorphous silica and largely crystalline hafnia", "design": {"dopant": "Sn", "codopant": "Pm", "share": 75}, "added_cations_1e14_per_cm2": {"Pm": 5.44, "Sn": 1.81}, "method": "Learned potentials made this structure. NEP89 quenched the two films, and PET-MAD relaxed them, and then, with every mass set to 25 u, melted the middle of the stack at 5000 K, held it at 3200 K for 4.5 ps, cooled it to 1400 K in 9 ps and then to 100 K, and relaxed it. r²SCAN in our DFT code at 500 eV (PAW, Γ point, dipole correction) then relaxed it for up to 12 steps, towards 0.12 eV/Å. Atoms tagged 0 stayed where the potentials put them, and those tagged 2 moved as one body. The undoped stacks' and crystalline oxides' values were calculated beforehand in our DFT code, with the same PAW files. A threshold shift is the vacuum step of a blank, which is the same stack with a layer of HfO₂, less this stack's. The learned potential is poor for open 4f shells, so it melted La in place of Pm, and only the DFT relaxation tells the two apart. There Pm is trivalent, with its 4f electrons held in the core, so their levels are left out of the gap.", "check_against_measurements": "This method missed its check: for six elements, differences between mean shifts were 0.32 V off, where 0.25 was allowed and predicting no change gives 0.44. That supports a large change's direction, and not its size. The other quantities are unchecked. No measured shift was compared for Pm. No measured shift was compared for Sn.", "limits": "There is no silicon channel, gate metal or fixed charge, and the layer was put at the interface by hand. The potentials have no explicit long-range electrostatics. PET-MAD's energies favour large dipoles more than r²SCAN's do, so it probably exaggerates differences between layers. The slab's free faces can set its gap. The melt's height is fixed by an assumed volume for each oxide, which the added thickness mostly repeats.", "note": "This is one small glass. Its step scatters from glass to glass by 0.6 to 1.2 V, depending on the layer, so only the mean of many is a prediction. A state's shares are as our DFT code divides it among the atoms, and another division would give other shares.", "caution": "Some of these results are doubtful; see the notes after them.", "zero_of_the_shifts": "The blank only adds HfO₂ to HfO₂, which should shift nothing, yet its vacuum step lies 0.26 ± 0.05 V from that of the stack with no layer, for an unknown cause. So the zero of these shifts is unsure by about that much, and those from the blank were mostly more negative than the measured ones.", "threshold_shift_of_all_cells_V": {"mean": -0.425, "standard_error": 0.08, "cells": 123, "mean_from_the_stack_with_no_layer": -0.168}, "r2SCAN": {"vacuum_step_hafnia_less_silica_eV": 0.409, "slab_gap_eV": 1.872, "highest_filled_state_shares": {"O": 0.94, "Si": 0.0, "Hf": 0.05, "Pm": 0.0, "Sn": 0.0}, "lowest_empty_state_shares": {"O": 0.55, "Si": 0.03, "Hf": 0.0, "Pm": 0.02, "Sn": 0.4}, "threshold_shift_V": -1.805, "largest_force_left_eV_per_angstrom": 2.268, "dopants": {"Pm": {"effective_coordination_number": 5.26, "oxygen_bond_angstrom": 2.355, "share_of_its_oxygens_on_Si": 0.25, "share_of_its_oxygens_on_Hf": 0.67}, "Sn": {"effective_coordination_number": 4.86, "oxygen_bond_angstrom": 2.011, "share_of_its_oxygens_on_Si": 0.3, "share_of_its_oxygens_on_Hf": 0.5}}, "Si_O_Si_bridges": 44, "oxygens_on_one_Si": 8, "O_O_bonds": 0}, "structure_from_the_learned_potentials": {"cell_angstrom": [10.5, 10.5, 29.0], "elements": "O O Si O Si O O O O O Si Si O O O O O O O Si O O Si O O O O O Si O O O O Si O Si O Si O O Si O O O Si O O O Si O Si Si Si Si Si O O O O O O O O O Si Si Si Si O Si O Si O O O Hf O O O O O O O Hf Hf O O O O O Hf Hf O O O O O O Hf Hf O O Hf O Hf O O Hf Hf O Hf Hf O O Hf O Hf O O Hf O O O O O O Hf O Hf O O Hf O O O Hf O Hf Hf O O Hf Hf O Pm O O O O O O Pm Pm O Pm O Pm Pm Sn O O O O Sn O", "tags": "111011001000011111000100110010101011101010011011010000000011000001111111212212121112222111212211112111111221122112221222212122221122111211222112111111111111111111111", "positions_angstrom": [[1.953, 3.513, 11.72], [10.225, 4.677, 9.304], [1.334, 0.686, 9.095], [2.556, 7.418, 8.48], [2.537, 1.997, 11.703], [9.322, 1.963, 13.138], [2.048, 0.667, 7.653], [3.734, 3.728, 5.719], [1.35, 9.626, 9.589], [0.396, 8.59, 7.435], [4.088, 7.032, 8.129], [5.14, 9.681, 6.6], [4.251, 5.845, 7.042], [4.931, 1.123, 14.23], [5.29, 10.45, 11.783], [8.124, 4.114, 12.13], [0.172, 7.327, 9.63], [0.742, 5.713, 11.5], [7.866, 5.01, 7.33], [4.957, 4.532, 6.404], [5.914, 10.472, 7.802], [8.262, 10.473, 8.996], [1.022, 4.642, 8.293], [4.654, 8.32, 7.34], [8.531, 2.026, 10.617], [6.456, 8.923, 10.009], [7.579, 8.41, 7.631], [7.849, 2.363, 8.07], [1.171, 3.91, 16.478], [9.134, 9.117, 5.558], [5.329, 9.077, 15.666], [1.551, 3.405, 7.381], [7.059, 4.301, 9.69], [1.189, 8.236, 8.783], [7.028, 8.642, 12.737], [10.125, 5.992, 10.32], [4.737, 7.936, 11.721], [7.139, 3.821, 8.15], [3.414, 5.714, 11.567], [9.204, 5.132, 5.187], [2.111, 4.928, 11.022], [6.347, 9.361, 5.525], [3.873, 10.435, 5.927], [2.217, 4.892, 9.385], [6.002, 9.02, 11.597], [7.524, 7.031, 5.444], [6.097, 5.748, 11.634], [2.207, 1.474, 10.19], [2.306, 0.413, 6.069], [4.123, 2.195, 11.971], [7.704, 5.474, 5.782], [7.001, 9.549, 8.625], [0.225, 5.644, 5.575], [2.143, 3.384, 5.839], [7.676, 8.526, 6.005], [5.615, 3.677, 7.62], [6.231, 4.824, 5.375], [2.024, 1.841, 5.336], [4.846, 6.554, 9.455], [10.377, 1.393, 8.888], [0.423, 7.21, 5.119], [0.58, 5.734, 7.168], [1.295, 9.807, 5.403], [1.266, 4.502, 5.01], [0.193, 8.676, 5.844], [4.756, 6.477, 11.066], [7.455, 5.078, 11.042], [8.768, 1.482, 9.137], [8.598, 6.199, 10.745], [8.204, 2.485, 12.148], [6.714, 2.011, 12.524], [5.289, 1.296, 12.67], [9.215, 6.835, 22.155], [4.044, 1.502, 16.68], [7.466, 9.588, 23.929], [5.718, 8.299, 23.549], [2.484, 2.306, 19.643], [2.22, 4.315, 21.965], [4.01, 8.266, 20.3], [3.969, 1.905, 23.988], [0.543, 5.58, 20.233], [7.528, 0.284, 20.227], [9.198, 5.661, 18.243], [9.222, 3.056, 23.553], [0.467, 0.471, 22.455], [5.723, 4.307, 21.968], [0.471, 1.905, 23.982], [4.055, 0.284, 20.343], [0.487, 8.256, 19.919], [8.461, 3.083, 18.509], [9.216, 8.3, 23.548], [9.226, 9.429, 19.829], [3.963, 9.589, 23.923], [7.467, 7.148, 23.976], [5.916, 2.461, 19.463], [2.265, 0.107, 18.326], [9.193, 8.198, 18.176], [5.562, 7.918, 18.179], [7.467, 5.716, 22.449], [7.492, 1.321, 18.343], [5.624, 0.138, 18.256], [3.989, 3.768, 18.396], [5.643, 9.247, 19.835], [0.279, 3.096, 19.865], [2.334, 9.189, 19.843], [3.964, 7.15, 23.975], [3.967, 4.345, 23.921], [2.221, 4.271, 19.717], [0.725, 1.436, 18.823], [0.463, 9.591, 23.92], [3.966, 5.718, 22.449], [7.375, 6.961, 18.293], [9.442, 0.441, 18.416], [7.471, 1.903, 23.99], [3.968, 0.471, 22.461], [0.469, 4.346, 23.916], [3.854, 8.053, 16.761], [5.721, 9.558, 21.97], [2.218, 6.838, 22.151], [5.722, 3.054, 23.556], [2.22, 1.586, 22.167], [7.635, 7.04, 16.291], [5.717, 6.832, 22.159], [0.494, 0.195, 20.417], [2.215, 9.561, 21.965], [9.22, 4.31, 21.966], [2.22, 3.057, 23.551], [5.72, 1.582, 22.174], [4.142, 1.61, 18.726], [7.453, 8.228, 19.974], [9.218, 1.586, 22.169], [7.469, 0.468, 22.462], [2.426, 7.72, 18.291], [0.1, 10.455, 14.742], [6.325, 5.173, 17.923], [2.216, 8.302, 23.544], [6.562, 2.389, 16.644], [5.61, 4.415, 19.657], [0.466, 5.72, 22.443], [7.472, 4.344, 23.924], [9.211, 9.561, 21.969], [9.262, 4.397, 19.797], [0.464, 6.911, 18.346], [0.468, 7.15, 23.971], [8.147, 4.311, 16.268], [2.61, 9.064, 15.631], [3.907, 5.305, 20.364], [0.482, 7.348, 16.442], [7.644, 0.091, 16.59], [2.418, 3.872, 15.457], [10.432, 4.574, 15.661], [4.666, 4.066, 16.099], [0.992, 6.471, 14.486], [0.884, 2.376, 16.976], [9.253, 8.891, 15.833], [4.152, 6.479, 15.674], [2.191, 0.718, 15.342], [6.251, 7.122, 14.448], [5.764, 0.507, 16.022], [6.461, 4.858, 14.863], [7.42, 5.378, 20.29], [1.853, 1.11, 12.848], [1.453, 4.873, 17.835], [10.346, 0.184, 12.761], [9.737, 7.428, 14.054]]}, "structure_after_r2SCAN": {"cell_angstrom": [10.5, 10.5, 29.0], "elements": "O O Si O Si O O O O O Si Si O O O O O O O Si O O Si O O O O O Si O O O O Si O Si O Si O O Si O O O Si O O O Si O Si Si Si Si Si O O O O O O O O O Si Si Si Si O Si O Si O O O Hf O O O O O O O Hf Hf O O O O O Hf Hf O O O O O O Hf Hf O O Hf O Hf O O Hf Hf O Hf Hf O O Hf O Hf O O Hf O O O O O O Hf O Hf O O Hf O O O Hf O Hf Hf O O Hf Hf O Pm O O O O O O Pm Pm O Pm O Pm Pm Sn O O O O Sn O", "tags": "111011001000011111000100110010101011101010011011010000000011000001111111212212121112222111212211112111111221122112221222212122221122111211222112111111111111111111111", "positions_angstrom": [[1.888, 3.537, 11.754], [10.234, 4.674, 9.315], [1.253, 0.667, 9.02], [2.556, 7.418, 8.48], [2.504, 2.057, 11.558], [9.217, 1.58, 13.009], [2.048, 0.667, 7.653], [3.734, 3.728, 5.719], [1.306, 9.638, 9.597], [0.396, 8.59, 7.435], [4.088, 7.032, 8.129], [5.14, 9.681, 6.6], [4.251, 5.845, 7.042], [4.794, 1.44, 13.987], [4.972, 10.327, 11.756], [8.127, 3.878, 12.129], [0.129, 7.334, 9.597], [0.799, 5.797, 11.479], [7.866, 5.01, 7.33], [4.957, 4.532, 6.404], [5.914, 10.472, 7.802], [8.236, 10.455, 9.062], [1.022, 4.642, 8.293], [4.654, 8.32, 7.34], [8.825, 2.017, 10.519], [6.349, 8.937, 9.972], [7.579, 8.41, 7.631], [7.849, 2.363, 8.07], [1.351, 4.508, 16.106], [9.134, 9.117, 5.558], [5.256, 9.648, 15.512], [1.551, 3.405, 7.381], [7.14, 4.255, 9.693], [1.189, 8.236, 8.783], [7.109, 8.872, 12.612], [10.152, 5.995, 10.325], [4.856, 7.788, 11.863], [7.139, 3.821, 8.15], [3.458, 5.653, 11.56], [9.204, 5.132, 5.187], [2.116, 4.938, 11.03], [6.347, 9.361, 5.525], [3.873, 10.435, 5.927], [2.222, 4.886, 9.389], [5.938, 9.04, 11.56], [7.524, 7.031, 5.444], [6.125, 5.591, 11.596], [1.974, 1.576, 10.11], [2.306, 0.413, 6.069], [4.115, 2.242, 11.588], [7.704, 5.474, 5.782], [7.001, 9.549, 8.625], [0.225, 5.644, 5.575], [2.143, 3.384, 5.839], [7.676, 8.526, 6.005], [5.615, 3.677, 7.62], [6.231, 4.824, 5.375], [2.024, 1.841, 5.336], [4.854, 6.585, 9.468], [10.329, 1.304, 8.578], [0.423, 7.21, 5.119], [0.58, 5.734, 7.168], [1.295, 9.807, 5.403], [1.266, 4.502, 5.01], [0.193, 8.676, 5.844], [4.818, 6.382, 11.073], [7.515, 4.956, 11.089], [8.788, 1.453, 9.031], [8.657, 6.103, 10.902], [8.216, 2.266, 11.988], [6.714, 1.738, 12.11], [5.176, 1.303, 12.424], [9.359, 7.368, 21.817], [4.222, 2.139, 16.422], [7.609, 10.12, 23.591], [5.862, 8.831, 23.211], [2.611, 2.779, 19.24], [2.363, 4.848, 21.627], [4.124, 8.793, 19.871], [4.113, 2.438, 23.65], [0.653, 6.07, 19.895], [7.733, 0.847, 19.861], [9.313, 6.111, 17.936], [9.365, 3.589, 23.215], [0.611, 1.004, 22.117], [5.867, 4.839, 21.63], [0.615, 2.438, 23.644], [4.188, 0.804, 19.98], [0.635, 8.764, 19.676], [8.715, 3.529, 18.123], [9.36, 8.832, 23.21], [9.388, 9.959, 19.558], [4.106, 10.122, 23.585], [7.61, 7.68, 23.638], [6.138, 3.014, 19.123], [2.351, 0.555, 17.835], [9.333, 8.642, 18.016], [5.757, 8.382, 17.9], [7.611, 6.248, 22.111], [7.689, 1.822, 17.99], [5.793, 0.677, 17.927], [4.154, 4.296, 18.119], [5.78, 9.773, 19.534], [0.449, 3.594, 19.501], [2.447, 9.729, 19.523], [4.108, 7.682, 23.637], [4.111, 4.877, 23.583], [2.373, 4.755, 19.402], [0.852, 1.973, 18.392], [0.606, 10.123, 23.582], [4.109, 6.251, 22.111], [7.554, 7.436, 18.078], [9.612, 0.834, 17.961], [7.615, 2.436, 23.652], [4.112, 1.004, 22.123], [0.613, 4.878, 23.578], [4.051, 8.441, 16.662], [5.865, 10.09, 21.632], [2.362, 7.37, 21.813], [5.865, 3.586, 23.218], [2.364, 2.118, 21.829], [7.885, 7.633, 16.03], [5.861, 7.364, 21.821], [0.633, 0.759, 20.03], [2.358, 10.094, 21.627], [9.363, 4.843, 21.628], [2.364, 3.59, 23.213], [5.864, 2.115, 21.836], [4.36, 2.187, 18.453], [7.581, 8.757, 19.71], [9.362, 2.118, 21.831], [7.612, 1.001, 22.124], [2.46, 8.198, 17.958], [0.361, 11.05, 15.044], [6.478, 5.654, 17.584], [2.36, 8.834, 23.206], [6.752, 2.895, 16.28], [5.758, 4.956, 19.364], [0.61, 6.253, 22.105], [7.616, 4.876, 23.586], [9.355, 10.093, 21.631], [9.422, 4.855, 19.492], [0.578, 7.369, 18.148], [0.611, 7.682, 23.633], [8.325, 4.87, 16.059], [2.633, 9.116, 15.296], [4.042, 5.849, 20.019], [0.326, 7.707, 16.175], [7.763, 0.55, 16.196], [2.634, 4.806, 15.148], [10.553, 5.082, 15.326], [4.864, 4.615, 15.905], [1.571, 7.345, 14.444], [1.242, 2.926, 16.574], [9.35, 9.475, 15.958], [4.328, 6.922, 15.524], [2.618, 0.879, 15.369], [6.315, 7.624, 14.464], [5.875, 1.04, 15.748], [6.633, 5.408, 14.65], [7.571, 5.914, 19.935], [1.956, 1.096, 12.756], [1.574, 5.4, 17.539], [10.739, 0.263, 13.154], [10.585, 8.854, 13.375]]}, "notes_on_the_results": {"known_limit": "Where our DFT code holds a lanthanide's 4f shell in the core, it uses pslibrary's PAW files with an added f projector. That projector was set by agreement with VASP, so a repeat in VASP isn't wholly independent. "}, "run_times": ["melt and quench of 2 cells with the learned potential PET-MAD, 64 runs (165 atoms): 2,199 to 6,314 s each on 4 vCPUs (AMD EPYC, Intel Xeon).", "r²SCAN relaxation in our DFT code, 126 runs (165 atoms): 157 to 1,215 s each on 16 vCPUs (AMD EPYC, Intel Xeon).", "HSE06 single point in our DFT code, 4 runs (165 atoms): 413 to 1,012 s each on 16 vCPUs (AMD EPYC, Intel Xeon)."]}